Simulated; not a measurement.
{"formula": "Rh2Sb", "space_group": "Pnma", "property": "electron–phonon coupling and superconductivity", "method": {"name": "Harmonic phonons and their coupling to the electrons by linear response in PBEsol, with spin–orbit coupling, and then the isotropic Eliashberg equations, with an assumed μ* of 0.13, the conventional value (arXiv:cond-mat/9604124), which we take at the phonons' root mean square energy", "program": "dft", "known_error": "In our tests on 11 heavy superconductors it gave 0.4 to 3.4 times the measured transition temperatures, and typically 0.8 times."}, "notes": ["The mesh of phonons stands for a supercell 12 Å wide. The electrons' smearing of 0.4 eV, with which the phonons were calculated, can hide a weak charge-density wave. For the sums over the Fermi surface, the phonons and their coupling were interpolated onto a much denser mesh.", "A transition temperature of zero means that none was found down to 0.1 K.", "It's in PBEsol since we don't run r²SCAN's linear response with spin–orbit coupling."], "caution": "Some of these results are doubtful; see the notes after them.", "structure": {"cell": {"a": 5.803, "b": 4.171, "c": 7.971}, "sites": [["Rh", "4c", 0.04, 0.25, 0.1987], ["Rh", "4c", 0.1583, 0.25, 0.5691], ["Sb", "4c", 0.2171, 0.25, 0.8917]], "relaxed_in": "r²SCAN", "starting_structure": "a measured one from the Crystallography Open Database"}, "values": {"electron_phonon_coupling_lambda": 0.34, "lambda_by_the_element_that_moves": {"Rh": 0.24, "Sb": 0.11}, "three_lowest_branches_share_of_lambda_percent": 19, "most_strongly_coupled_share_of_the_zone_that_gives_half_of_lambda_percent": 44, "superconducting_temperature_K": 0.0, "superconducting_temperature_at_other_mu_star_K": {"0.10": 0.21, "0.16": 0}, "superconducting_temperature_anisotropic_K": 0.0, "sommerfeld_coefficient_with_phonon_enhancement_mJ_per_K2_per_mol_of_formula_units": 5.9, "states_of_both_spins_at_fermi_level_per_eV_per_atom": 0.62, "plasma_energy_eV": 2.5, "root_mean_square_fermi_speed_1e6_m_per_s": 0.24, "coupling_weighted_logarithmic_mean_phonon_energy_meV": 13, "coupling_weighted_root_mean_square_phonon_energy_meV": 16, "lambda_times_mean_square_phonon_energy_meV2": 84, "phonon_energy_below_which_half_of_lambda_lies_meV": 14, "highest_phonon_energy_meV": 30}, "ground_state": {"method": "r²SCAN", "program": "dft", "energy_above_hull_meV_per_atom": 4, "magnetic_order": "none"}, "notes_on_the_results": {"notes": ["The values aren't for the structure given, but for the one to which it relaxes again in PBEsol without spin–orbit coupling, where its volume is 2.1% smaller.", "With an eighth of the points on the mesh for the Fermi surface, λ comes out within 1%. The full mesh's density of states is within 3% of the converged one. The phonons' own mesh wasn't refined. At q = (0, 0, 0.5), q = (0, 0.5, 0.5), q = (0.5, 0, 0.5) and q = (0.5, 0.5, 0.5) in the reciprocal axes of the cell that is given, where a distortion would double the primitive cell, the phonons are merely interpolated, so an instability there could be missed."]}, "run_times": {"this_property": ["PBEsol single point, 2 runs (12 atoms): 16 s (48 k-points) and 41 s (490 k-points) on 4 vCPUs (Intel Xeon).", "PBEsol relaxation (12 atoms, 210 k-points, 6 steps): 7 s on 16 vCPUs (AMD EPYC).", "PBEsol+SOC DFPT electron–phonon coupling with its ground state, Boltzmann resistivity and Eliashberg equations (12 atoms, 216 k-points, 8-point q-mesh, 4,096-point fine k- and q-mesh): 5.2 h on 60 vCPUs (Intel Xeon).", "Together these used 311 vCPU-hours."]}}